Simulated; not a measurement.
{"formula": "YCoF5", "space_group": "C2/c", "property": "phonon spectrum", "method": {"name": "harmonic phonons by finite displacements in r²SCAN+U", "program": "The DFT code for the forces and phonopy 4.13 for the interpolation, with our own scripts for the force constants and sums", "known_error": "In our tests of r²SCAN on magnetic insulators, mostly with a U, the highest optical frequency at Γ, without any longitudinal shift, was typically 1% from the measured one and at worst 35% (17 crystals), and the entropy, which lacks the spins' part, up to 22% too low (4)."}, "notes": ["The force constants are from frozen waves at 6 distinct wavevectors, on a superlattice that is at least 11 Å across.", "The LO–TO splitting is from Born charges and ε∞ found by perturbation theory with PBEsol+U, on the crystal as relaxed in PBEsol+U, with a U of 3.32 eV on Co, so the longitudinal modes and the highest frequency are less sure than the rest.", "The optical frequencies at Γ are without the shift of the longitudinal modes.", "The sums over the modes are given whether or not the crystal survives to each temperature, and leave out anharmonicity, thermal expansion and the spins' part.", "An instability between the calculated wavevectors could be missed, as could a weak one to a uniform strain.", "The Debye temperature is that of a Debye spectrum with the same mean frequency, and can lie far from the usual one, which rests on the sound waves.", "The dispersion's lines are in the reciprocal axes of the conventional cell, and run from Γ up to the wave that doubles the primitive cell. A point with * is interpolated, which is least sure for the lowest branches, and can make a real mode imaginary. At ζ = 0 the longitudinal modes have their shift for that direction.", "Wavevectors q are in the reciprocal axes of the conventional cell.", "The remaining notes are on the crystal's structure and ground state.", "In our tests on five chlorides and bromides, the gap in r²SCAN with a U was up to 1.5 eV too narrow. We have tested no fluoride, whose gap may be several eV too narrow.", "r²SCAN+U can choose the wrong magnetic order, or give one to a crystal that really has none."], "structure": {"cell": {"a": 8.975, "b": 6.667, "c": 7.509, "beta": 114.11}, "sites": [["Y", "4e", 0, 0.4467, 0.25], ["Co", "4a", 0, 0, 0], ["F", "4e", 0, 0.1119, 0.25], ["F", "8f", 0.0101, 0.3136, 0.9653], ["F", "8f", 0.2403, 0.0274, 0.6264]], "relaxed_in": "r²SCAN+U (U = 2.3 eV on Co)", "starting_structure": "a calculated one from the Alexandria database"}, "values": {"has_imaginary_modes": false, "highest_frequency_cm-1": 626, "optical_frequencies_at_gamma_cm-1": [45, 59, 82, 100, 101, 121, 137, 143, 153, 156, 173, 175, 186, 188, 192, 206, 209, 222, 233, 240, 249, 256, 272, 276, 276, 290, 307, 348, 355, 359, 364, 401, 422, 426, 479, 484, 543, 544, 550], "highest_longitudinal_frequency_at_gamma_cm-1": 626, "frequencies_at_zone_boundary_cm-1": {"q = (1/2, 1/2, 0)": [33, 74, 78, 87, 88, 100, 116, 118, 129, 132, 133, 145, 153, 159, 160, 164, 176, 178, 183, 200, 229, 236, 243, 258, 264, 266, 281, 291, 295, 316, 321, 364, 394, 398, 401, 425, 465, 481, 486, 546, 563, 564], "q = (1, 0, 0)": [43, 55, 64, 78, 92, 95, 108, 126, 127, 133, 146, 146, 158, 161, 172, 175, 181, 182, 194, 205, 215, 218, 242, 248, 260, 270, 278, 282, 315, 346, 351, 355, 364, 374, 427, 429, 446, 479, 483, 541, 548, 567], "q = (1/2, 1/2, 1/2)": [68, 85, 88, 91, 92, 101, 105, 111, 124, 130, 135, 141, 144, 150, 169, 170, 193, 198, 199, 207, 209, 224, 241, 242, 255, 259, 283, 294, 305, 307, 351, 359, 388, 405, 410, 417, 449, 462, 515, 539, 550, 570], "q = (0, 0, 1/2)": [69, 69, 71, 71, 78, 78, 91, 91, 119, 119, 146, 146, 170, 170, 179, 179, 190, 190, 216, 216, 219, 219, 256, 256, 266, 266, 276, 276, 296, 296, 352, 352, 391, 391, 414, 414, 449, 449, 544, 544, 554, 554], "q = (1, 0, 1/2)": [82, 82, 95, 95, 106, 106, 112, 112, 127, 127, 148, 148, 159, 159, 167, 167, 172, 172, 194, 194, 200, 200, 256, 256, 277, 277, 290, 290, 308, 308, 346, 346, 394, 394, 406, 406, 459, 459, 515, 515, 570, 570]}, "dispersion_cm-1": {"(ζ, 0, 0)": {"ζ = 0": [0, 0, 0, 45, 59, 82, 100, 101, 121, 137, 143, 153, 156, 175, 175, 186, 188, 192, 206, 218, 233, 240, 246, 249, 258, 272, 276, 277, 291, 307, 348, 355, 359, 364, 401, 422, 426, 479, 543, 544, 550, 626], "ζ = 1/2*": [35, 40, 49, 81, 86, 89, 104, 120, 124, 126, 138, 146, 147, 161, 162, 177, 187, 195, 216, 216, 217, 224, 244, 259, 270, 277, 280, 282, 298, 311, 348, 355, 365, 367, 411, 412, 477, 479, 484, 526, 563, 606], "ζ = 1": [43, 55, 64, 78, 92, 95, 108, 126, 127, 133, 146, 146, 158, 161, 172, 175, 181, 182, 194, 205, 215, 218, 242, 248, 260, 270, 278, 282, 315, 346, 351, 355, 364, 374, 427, 429, 446, 479, 483, 541, 548, 567]}, "(0, ζ, 0)": {"ζ = 0": [0, 0, 0, 45, 59, 82, 100, 105, 121, 137, 143, 156, 172, 173, 175, 186, 192, 192, 208, 209, 222, 233, 243, 249, 257, 272, 276, 282, 290, 308, 348, 359, 364, 401, 421, 426, 479, 483, 484, 544, 549, 550], "ζ = 1/2*": [60, 61, 76, 85, 90, 94, 111, 121, 122, 130, 131, 141, 149, 157, 168, 179, 183, 193, 200, 201, 215, 217, 233, 239, 246, 268, 281, 298, 311, 321, 326, 366, 395, 404, 415, 422, 473, 482, 488, 537, 538, 565], "ζ = 1": [43, 55, 64, 78, 92, 95, 108, 126, 127, 133, 146, 146, 158, 161, 172, 175, 181, 182, 194, 205, 215, 218, 242, 248, 260, 270, 278, 282, 315, 346, 351, 355, 364, 374, 427, 429, 446, 479, 483, 541, 548, 567]}, "(0, 0, ζ)": {"ζ = 0": [0, 0, 0, 45, 59, 82, 101, 107, 131, 137, 153, 154, 156, 175, 175, 186, 188, 192, 206, 209, 227, 233, 240, 249, 272, 276, 277, 280, 291, 307, 355, 359, 364, 401, 404, 422, 426, 481, 543, 544, 550, 550], "ζ = 1/4*": [37, 46, 53, 64, 68, 80, 98, 102, 116, 138, 147, 152, 153, 163, 178, 186, 197, 198, 210, 215, 221, 233, 238, 245, 269, 270, 283, 285, 290, 300, 352, 357, 376, 398, 407, 419, 432, 470, 543, 545, 552, 552], "ζ = 1/2": [69, 69, 71, 71, 78, 78, 91, 91, 119, 119, 146, 146, 170, 170, 179, 179, 190, 190, 216, 216, 219, 219, 256, 256, 266, 266, 276, 276, 296, 296, 352, 352, 391, 391, 414, 414, 449, 449, 544, 544, 554, 554]}}, "density_of_states": {"bin_width_cm-1": 40, "percent_of_modes": [0, 7, 12, 13, 12, 9, 10, 8, 4, 5, 6, 4, 3, 4, 3, 0]}, "mean_frequency_cm-1": 255, "mean_frequency_by_element_cm-1": {"Y": 200, "Co": 228, "F": 271}, "debye_temperature_of_the_mean_frequency_K": 489, "widest_gap_cm-1": 0, "zero_point_energy_meV_per_atom": 47.4, "vibrational_free_energy_meV_per_atom": {"50 K": 47, "100 K": 45, "200 K": 31, "298 K": 8, "600 K": -101, "1000 K": -304}, "vibrational_entropy_J_per_K_mol_atoms": {"50 K": 2.2, "100 K": 7.6, "200 K": 18.1, "298 K": 26.1, "600 K": 42.2, "1000 K": 54.6}, "isochoric_heat_capacity_J_per_K_mol_atoms": {"50 K": 4.7, "100 K": 11.4, "200 K": 18.6, "298 K": 21.5, "600 K": 24.0, "1000 K": 24.6}, "isochoric_specific_heat_at_298_K_J_per_g_K": 0.62, "mean_on_site_force_constant_N_per_m": {"Y": 272, "Co": 221, "F": 109}, "rms_displacement_along_one_axis_at_298_K_Å": {"Y": 0.077, "Co": 0.08, "F": 0.135}, "rms_displacement_along_one_axis_at_0_K_Å": {"Y": 0.036, "Co": 0.041, "F": 0.07}, "rms_displacement_by_axis_at_298_K_Å": {"Y": {"a": 0.073, "b": 0.08, "c": 0.079}, "Co": {"a": 0.077, "b": 0.082, "c": 0.083}, "F": {"a": 0.136, "b": 0.131, "c": 0.14}}}, "ground_state": {"method": "r²SCAN+U", "program": "dft", "energy_above_hull_meV_per_atom": 67, "magnetic_order": "antiferromagnetic"}, "notes_on_the_results": {"notes": ["The zone's boundary is listed only where a wave doubles the cell. The softest mode there has 100% of its kinetic energy on F. F moves furthest.", "The spectrum has no gap wider than 6 cm⁻¹.", "The forces are those of its calculated antiferromagnetic order at 0 K."]}, "run_times": {"this_property": ["r²SCAN+U single point, 108 runs (spin-polarised): from 15 s (14 atoms, 4×4×4 k-mesh) to 2.0 min (28 atoms, 32 k-points) on 16 vCPUs (Intel Xeon), summing to 1.8 h.", "PBEsol+U single point, 4 runs (14 atoms, spin-polarised): from 13 s (30 k-points, light settings) to 23 s (48 k-points) on 4 vCPUs (Intel Xeon), summing to 72 s.", "PBEsol+U single point (14 atoms, 192 k-points, spin-polarised): 24 s on 16 vCPUs (Intel Xeon).", "PBEsol+U search for the lowest filling of the orbitals, 2 runs (14 atoms, 16 k-points, spin-polarised, light settings): 13 s to 3.9 min each on 4 vCPUs (Intel Xeon).", "PBEsol+U relaxation (14 atoms, 48 k-points, spin-polarised, 5 steps): 12 s on 16 vCPUs (Intel Xeon).", "PBEsol+U single point with band energies, 2 runs (14 atoms, 192 k-points, spin-polarised): 16 s (bands at 42 k-points) and 42 s (bands at 188 k-points) on 16 vCPUs (Intel Xeon).", "PBEsol+U DFPT permittivity and Born charges with their ground state (14 atoms, 48 k-points, further k-points of its own for the field's response, spin-polarised): 2.2 min on 16 vCPUs (Intel Xeon).", "phonopy, phonon spectrum and thermal properties from given force constants (14 atoms): 5 s on 4 vCPUs (AMD EPYC).", "phonopy, phonon density of states from given force constants (14 atoms): 3 s on 4 vCPUs (AMD EPYC).", "phonopy, phonon dispersion from given force constants (14 atoms): 2 s on 4 vCPUs (AMD EPYC).", "Together these used 30 vCPU-hours."]}}